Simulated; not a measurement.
{"formula": "Zn2SeS", "space_group": "P-4m2", "property": "point defect", "of": {"defect": "interstitial Se"}, "method": {"name": "r²SCAN supercell at one k-point, searched from several starting structures in PBEsol, corrected for its size, and set against HSE06's band edges", "program": "VASP 6.6.1, with our DFT code for the band edges and the permittivity, and pydefect 0.10.1 for the correction", "known_error": "This sort of defect wasn't checked systematically, but donors' levels deeper than 0.1 eV were 0.4 eV from measured ones on average, and anion vacancies' 0.6 eV; formation energies were 0.5 eV off for Schottky and Frenkel pairs, nearly all in halides, and a like calculation of neutral oxygen vacancies was 0.8 eV off."}, "notes": ["The remaining notes are on the crystal's structure and ground state.", "The gap in r²SCAN is typically 20 to 30% too narrow, by our tests."], "caution": "Some of these results are doubtful; see the notes after them.", "structure": {"cell": {"a": 3.909, "c": 5.527}, "sites": [["Zn", "2g", 0, 0.5, 0.2629], ["Se", "1a", 0, 0, 0], ["S", "1c", 0.5, 0.5, 0.5]], "relaxed_in": "r²SCAN", "starting_structure": "a calculated one from the Materials Project"}, "values": {"host_band_gap_eV": 2.76, "stable_charges": [2, 1, 0], "transition_levels": [{"charges": "+2/+1", "above_valence_band_eV": 0.18, "below_conduction_band_eV": 2.57}, {"charges": "+1/0", "above_valence_band_eV": 0.63, "below_conduction_band_eV": 2.13}], "formation_energy_with_fermi_level_at_valence_band_top_eV": {"+2": 1.75, "+1": 1.93, "0": 2.56, "-1": 5.72, "-2": 8.5}, "formation_energy_with_fermi_level_in_mid_gap_eV": 2.56, "growth_for_these_energies": {"favours_the_defect": "most", "chemical_potentials_from_elements_at_0_K_eV": {"Se": 0.0}, "in_equilibrium_with": ["the phases into which the crystal would decompose, in its place", "elemental Se"]}, "opposite_growth": {"chemical_potentials_from_elements_at_0_K_eV": {"Se": -1.7}, "in_equilibrium_with": ["the phases into which the crystal would decompose, in its place", "elemental Zn", "solid ZnSe from the Materials Project"], "adds_to_formation_energy_eV": 1.7}, "unpaired_electrons": {"+2": 0, "+1": 1, "0": 0}, "capture_of_a_carrier": {"charge_before": 1, "captures": "electron", "zero_phonon_line_eV": 2.13, "relaxation_energy_eV": 0.37, "mean_phonon_energy_meV": 26, "huang_rhys_factor": 14.0, "classical_barrier_to_nonradiative_capture_eV": 2.08, "emission_peak_if_radiative_eV": 1.76, "emission_width_at_300_K_eV": 0.34}}, "ground_state": {"method": "r²SCAN", "program": "our DFT code", "energy_above_hull_meV_per_atom": 10, "magnetic_order": "none"}, "notes_on_the_results": {"notes": ["Charges from +2 to −2 were calculated, in a supercell of 48 atoms whose images lie 10.3 Å apart. There, at one mean-value k-point, away from Γ, VASP relaxed 24 defect structures with PBEsol, and then, with r²SCAN, the best at each charge that the defect held. A relaxation stops, often at its first step in the second functional, once it is predicted to gain under 4 meV more in the first or 8 meV in the second, and that gain is counted. One that runs out of steps may have up to 50 meV left. The size correction (after Kumagai and Oba) uses a static permittivity of 9.0.", "Aligned by the mean electrostatic potential, HSE06's valence-band top lies 0.38 eV below r²SCAN's, and its conduction-band bottom 0.21 eV above r²SCAN's, whose gap is 2.16 eV with the supercell's settings. Unless it is said below, a deep level stays put while those edges move, so its depth changes by that edge's shift.", "No negative state was found to be stable in the gap (though the crossing (0/−1) lies only 0.40 eV inside the conduction band).", "At a charge of 0, it has 1 S at 2.18 Å and 2 Zn at 2.37 to 2.44 Å, and one S atom has moved 1.2 Å away from it. At a charge of +1, with one unpaired electron and 61% of the atoms' spin on one Se and one S, it has 1 S at 2.12 Å and 2 Zn at 2.42 to 2.53 Å, and one S atom has moved 1.1 Å away from it. At a charge of +2, it has 2 Se at 2.37 Å and 1 Zn at 2.38 Å, and one Zn atom has moved 1.2 Å away from it.", "At a charge of −2 it or the atoms near it can rearrange, but the best such structure that was found misses being stable by 0.42 eV where it comes nearest: it has 4 Zn at 2.34 Å.", "These energies put the crystal 10 meV per atom above its competing phases of other formulas, which is within the functional's error, so it is taken as level with them, which narrows the chemical potentials' range or fixes them.", "At a charge of +1 the defect can capture an electron from the conduction-band bottom, which frees 2.13 eV. The atoms then move, by 3.5 amu^½ Å in mass-weighted distance, and give 0.37 eV to phonons, so the emission peaks at 1.76 eV. Of that relaxation, 0.12 eV is the correction for the cell's size, mostly for the ions' polarisation beyond it. The motion and its forces are only those within the cell. By the forces that set off that motion, the phonons' mean energy is 26 meV, and so the Huang–Rhys factor is 14. That makes the band 0.23 eV wide at half its height in the cold, and 0.34 eV at 300 K. The two states' parabolas cross 2.1 eV up, which is the classical barrier to capture without light. Any error in HSE06's gap passes into these energies. Stiff modes rule the phonons' mean energy, so the Huang–Rhys factor is a lower bound. In our tests in GaN, this method's emission peaks were 0.15 to 0.9 eV too low.", "That near the valence-band top, and at so high a charge, (+2/+1) may not lie in the gap at all, given the error of the correction for the cell's size.", "The level (+2/+1) lies inside r²SCAN's own valence band, and would leave the gap if it moved with that edge to HSE06's. Each charge's spin was chosen at a k-point that splits degenerate levels, and in PBEsol unless another came close there, so a higher one may be the true one. Only its likeliest places were calculated, so a lower one may have been missed. Only the nearest neighbours are listed, so longer bonds may be left out. HSE06 often makes so wide a gap too narrow, by a few tenths of an eV or, in the widest, by over 2 eV, so levels may lie further from one edge or both than is given, and one just inside the true gap may be missed. The edges' error also passes into the formation energies of charged states, and of those with a shallow or localised carrier."]}, "run_times": {"this_property": ["Our DFT code, r²SCAN single point (4 atoms, 96 k-points): 10 s on 4 vCPUs (AMD EPYC 7R43).", "Our DFT code, HSE06 single point (4 atoms, 108 k-points): 9 s on 16 vCPUs (Intel Xeon).", "Our DFT code, r²SCAN single point with band energies (4 atoms, 216 k-points, bands at 4 k-points): 4 s on 4 vCPUs (AMD EPYC 9R45).", "Our DFT code, r²SCAN DFPT Γ-point phonons, permittivity and Born charges with their ground state (4 atoms, 245 k-points, further k-points of its own for the field's response): 20 s on 4 vCPUs (AMD EPYC 9R45).", "pydefect, finite-size charge corrections, 22 runs: 2 to 3 s each on 4 vCPUs, summing to 45 s.", "Its runs, timed or not, include those on the perfect crystal, and any on an element, but not those behind its hull of competing phases."]}}